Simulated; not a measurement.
{"formula": "Ag2AuBi", "space_group": "P4/mmm", "property": "band gap", "method": {"name": "HSE06, without phonons or spin–orbit coupling, but for the values that name the coupling", "program": "dft", "known_error": "In our tests HSE06 closed several narrow gaps, of up to 0.3 eV, and an optical one of 0.75 eV. A zero can also be false where the real crystal has a lower symmetry."}, "structure": {"cell": {"a": 4.315, "c": 4.387}, "sites": [["Ag", "2e", 0, 0.5, 0.5], ["Au", "1a", 0, 0, 0], ["Bi", "1c", 0.5, 0.5, 0]], "relaxed_in": "r²SCAN", "starting_structure": "a calculated one from the Alexandria database"}, "values": {"band_gap_eV": 0.0, "band_gap_with_spin_orbit_eV": 0.0}, "ground_state": {"method": "r²SCAN", "program": "dft", "energy_above_hull_meV_per_atom": 125, "band_gap_eV": 0.0, "band_gap_with_spin_orbit_eV": 0.0, "magnetic_order": "none"}, "notes_on_the_results": {"notes": ["When HSE06 is made self-consistent with spin–orbit coupling, there is still no gap."]}, "run_times": {"this_property": ["HSE06 single point with band energies (4 atoms, 216 k-points, bands at 9 k-points): 16 s on 16 vCPUs (Intel Xeon).", "r²SCAN+SOC single point with band energies (4 atoms, 320 k-points, with a search for the band edges over many further k-points): 12 s on 16 vCPUs (Intel Xeon).", "HSE06+SOC single point with band energies (4 atoms, 216 k-points, bands at 3 k-points): 1.7 min on 16 vCPUs (Intel Xeon).", "Together these used 35 vCPU-minutes."]}}